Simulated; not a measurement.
{"film": "amorphous In–Ga–Zn oxide (In:Ga:Zn = 1:1:2)", "defect": "an oxygen vacancy", "method": "Plane-wave PAW DFT in VASP 6.6.1, with the potentials In_d, Ga_d_GW, Zn, O and H, at 450 eV, in a periodic amorphous cell of about 72 metal atoms, made self-consistent at the one k-point (¼, ¼, ¼). Each run begins with a rough one in PBEsol, which in a charged cell gives a BRMIX warning, as it starts from neutral atoms. Every run is a single point at a structure that r²SCAN relaxed in our DFT code, in a cell that a learned potential had quenched. A defect's structure is a minimum from a search about one site. It needn't be the lowest there, nor its charge the stable one. The cell has one defect for about 100 O, and a uniform background cancels any charge. Its O are matched to the perfect film's by the least movement, which also names any vacant site, and a distance from the defect is from the nearest of that site and its H. r²SCAN and LAK are meta-GGAs, and HSE06 is a screened hybrid. A quadrupole coupling, as NMR sees it, is C_Q = eQV_zz/h, where V_zz is the largest principal value in size of the electric field gradient at the nucleus, with the atoms at rest and no spin. η is that tensor's asymmetry, from 0 to 1, and near 1 the sign of C_Q means little. Q is 2.85783 for ²H, −25.58 for ¹⁷O, 772 for ¹¹⁵In, 107 for ⁷¹Ga and 122 for ⁶⁷Zn, in mb (Pyykkö, Mol. Phys. 116, 1328, 2018), the last good to 8%. The cores are frozen, so their polarisation is left out. The atoms described are any H, any hydroxyl's O, the nearest metal to any H on metal and, where electrons are trapped, the nearby metal or pair of metals whose spheres gain most s electrons in r²SCAN. Beside an H, those must also match the metals that hold the electrons in our DFT code. If that leaves no O or no metal, the most changed one is added, which is that within 4 Å whose 1s level the defect moves most, up or down. In, Ga and Zn count as bonded to O within 2.65, 2.35 and 2.5 Å, and to H within 2.45, 2.2 and 2.25, and H to O within 1.3.", "film's_making": "The film is modelled by 8 cubic, periodic and stoichiometric cells of 162 atoms, with no surface and no hydrogen of their own. A learned potential cooled each from a melt, at 30 K/ps from 1,900 to 700 K, at no pressure. Most compositions were cooled more slowly, but those like this one then tend to crystallise. r²SCAN relaxed the cells to zero pressure, though a cube keeps a shear stress of about 1 GPa, and aged them: it put a vacancy (neutral, and +2) or a proton at each O, or a hydride beside each metal atom, relaxed, undid that and relaxed again, and kept any form that was over 0.04 eV lower with no O–O or metal–metal bond. A wider search can still find lower ones. A sputtered or ALD film isn't made so, and its structure may differ.", "known_errors": "Against PySCF's r²SCAN with all electrons in 11 small molecules, the gradients at In, Ga and Zn were on average 10 to 12% too small with the usual potentials, and 2 to 4% with semicore ones, which free the next s and p shells. With either they were about 4% too small at O, and 3% too large at H. In four cells of amorphous InGaZnO₄, semicore potentials raised In's by 10%, Ga's by 9% and Zn's by 4%. No value here is corrected for that. In five defects' cells with the usual potentials, a cutoff of 600 eV or four k-points moved an element's in r²SCAN by under 1% on average. No larger cell was tried, and no second code has repeated a film.", "lab_check": "Against seven measured couplings of Zn, Ga and O in crystalline oxides and hydroxides, r²SCAN's median miss was 20%, which misses our bar of 15%, LAK's 20% and HSE06's 18%. r²SCAN's were 20 to 26% too small at three Ga, 43% at the one Zn, and up to 17% too large at three O. With semicore potentials, which we tried afterwards, its median miss was 18%. We found none at In or H, or in a film.", "series": "Quadrupole couplings: oxygen vacancies in amorphous In–Ga–Zn oxide (In:Ga:Zn = 1:1:2)", "cell": {"name": "cell 5, site 79", "atoms_with_no_defect": "In18 Ga18 Zn36 O90", "side_Å": 12.83, "film's_density_g/cm³": 5.67}, "charge": "0", "metals_about_the_vacant_site_in_the_perfect_film": "In2GaZn", "atoms_within_4_Å_of_the_defect_or_described_below,_by_their_numbers_in_this_cell,_xyz_in_Å": "the vacant site: 0.00 0.00 0.00; Ga 30: 0.81 1.25 -0.54; In 15: 0.63 -1.20 1.37; Zn 69: -1.23 1.65 0.97; O 155: -2.41 0.75 -0.23; In 17: -0.33 -2.12 -1.59; O 78: -1.71 -1.20 1.88; O 154: 1.83 -1.46 -1.64; O 92: 0.48 1.78 -2.27; O 125: 0.11 2.94 0.35; Ga 31: -2.82 -0.97 0.36; O 102: 2.67 1.47 -0.22; O 107: 0.55 -3.05 0.13; O 138: 2.70 -0.99 1.33; O 142: 0.29 0.13 3.28; O 75: -2.32 -2.22 -0.91; O 130: -0.80 -1.09 -3.26; Zn 49: 3.42 -0.36 -0.88; Zn 60: -1.72 0.25 3.27; Zn 44: -0.16 0.67 -3.70", "about_this_form": ["The film doesn't go back once this defect is undone, so its changes include a lasting rearrangement."], "nuclei": [{"nucleus": "¹⁷O of atom 125", "is": "the most changed O within 4 Å", "neighbours_(and_how_many_O_each_metal_has)": "Zn at 1.96 Å (3 O), Ga at 2.03 Å (3 O), In at 2.13 Å (5 O), Zn at 2.19 Å (4 O)", "from_the_defect_Å": 2.96, "in_the_perfect_film": "Ga at 1.89 Å (4 O), Zn at 1.92 Å (4 O), In at 2.08 Å (5 O)", "moved_from_there_Å": 0.25, "in_the_perfect_film_in_r²SCAN": {"C_Q_MHz": 4.22, "η": 0.95}, "C_Q_MHz": {"r²SCAN": 3.47, "LAK": 3.27, "HSE06": 3.58}, "η": {"r²SCAN": 0.9, "LAK": 0.9, "HSE06": 0.92}}, {"nucleus": "⁷¹Ga of atom 30", "is": "a metal with a share of the trapped electrons", "neighbours": "O at 1.84, 1.90 and 2.03 Å; nearest metal Zn at 2.56 Å", "from_the_defect_Å": 1.59, "in_the_perfect_film": "O at 1.80, 1.86, 1.88 and 1.89 Å; nearest metal Zn at 2.63 Å", "moved_from_there_Å": 0.32, "s_electrons_gained_in_r²SCAN": 0.09, "in_the_perfect_film_in_r²SCAN": {"C_Q_MHz": -14.9, "η": 0.91}, "C_Q_MHz": {"r²SCAN": 22.6, "LAK": 23.4, "HSE06": 23.6}, "η": {"r²SCAN": 0.62, "LAK": 0.65, "HSE06": 0.65}}, {"nucleus": "¹¹⁵In of atom 15", "is": "a metal with a share of the trapped electrons", "neighbours": "O at 2.07, 2.20, 2.23, 2.35 and 2.40 Å; nearest metal Zn at 3.02 Å", "from_the_defect_Å": 1.93, "in_the_perfect_film": "O at 2.05, 2.14, 2.15, 2.16, 2.29 and 2.48 Å; nearest metal Zn at 2.98 Å", "moved_from_there_Å": 0.23, "s_electrons_gained_in_r²SCAN": 0.05, "in_the_perfect_film_in_r²SCAN": {"C_Q_MHz": 83, "η": 0.69}, "C_Q_MHz": {"r²SCAN": 91, "LAK": 97, "HSE06": 100}, "η": {"r²SCAN": 0.7, "LAK": 0.48, "HSE06": 0.55}}], "other_atoms_within_4_Å": {"columns": "the atom (and its neighbours), its distance from the defect in Å, C_Q in MHz in the perfect film in r²SCAN, the same here in r²SCAN, LAK and HSE06, and η here in r²SCAN", "rows": ["Zn 69 (3 O, was 4 O) 2.27 29.4 39.3 39.5 39.4 0.16", "O 155 (InGaZn, was InGaZn2) 2.54 -3.40 5.23 4.91 5.44 0.41", "In 17 (5 O, was 6 O) 2.67 319 365 360 386 0.70", "O 78 (InGaZn2) 2.81 2.94 2.14 2.06 2.26 0.72", "O 154 (In2Zn2) 2.86 2.27 1.83 1.76 1.97 0.23", "O 92 (GaZn2) 2.93 4.65 4.72 4.31 4.93 0.58", "Ga 31 (4 O) 3.00 -13.6 9.9 9.8 10.3 0.89", "O 102 (InGaZn2) 3.06 3.46 3.14 2.98 3.23 0.46", "O 107 (In3Zn) 3.10 -2.60 -3.02 -2.85 -3.08 0.56", "O 138 (In3Zn) 3.17 3.47 3.11 2.81 3.34 0.89", "O 142 (In2Zn2) 3.29 1.36 1.53 1.46 1.67 0.76", "O 75 (InGaZn) 3.34 5.37 5.60 5.19 5.85 0.27", "O 130 (InZn2) 3.53 4.42 4.33 3.89 4.59 0.34", "Zn 49 (5 O) 3.55 19.6 17.1 17.4 17.4 0.84", "Zn 60 (4 O) 3.70 -14.5 -15.3 -15.4 -15.8 0.42", "Zn 44 (4 O) 3.76 -21.8 -22.1 -22.4 -23.1 0.55"]}, "run_times": ["r²SCAN ground state, with core levels and field gradients, in VASP, 2 runs (161 to 162 atoms): 559 to 622 s each on 16 vCPUs (AMD EPYC).", "LAK ground state, with core levels and field gradients, in VASP (161 atoms): 1,023 s on 16 vCPUs (AMD EPYC).", "HSE06 ground state, with core levels and field gradients, in VASP (161 atoms): 4,197 s on 16 vCPUs (AMD EPYC)."]}